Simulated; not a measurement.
{"formula": "MgSe", "space_group": "Fm-3m", "property": "dielectric response", "method": {"name": "r²SCAN perturbation theory, at 0 K", "program": "dft", "known_error": "In our tests against measurements, in r²SCAN, electronic permittivities of main-group and closed-shell compounds were typically 4% too high (65 crystals), and static ones under 20 were 4% off (85, mostly measured at room temperature)."}, "notes": ["The indices and the reflectance, at normal incidence, hold well below the gap and above the vibrations, and the polarisability is by Clausius and Mossotti's relation.", "The listed frequencies are harmonic, at Γ and transverse, with each degenerate set given once. Stability away from Γ wasn't calculated.", "The remaining notes are on the crystal's structure and ground state.", "A real form can lie above another if it is made at high pressure or temperature. DFT can also misrank two forms, as r²SCAN puts rutile above anatase, and hcp Co above bcc.", "The gap in r²SCAN is typically 20 to 30% too narrow, by our tests."], "structure": {"cell": {"a": 5.473}, "sites": [["Mg", "4a", 0, 0, 0], ["Se", "4b", 0.5, 0.5, 0.5]], "relaxed_in": "r²SCAN", "starting_structure": "a measured one from the Crystallography Open Database"}, "values": {"static_permittivity": 17.2, "electronic_permittivity": 5.76, "ionic_permittivity": 11.4, "refractive_index": 2.4, "principal_refractive_indices": [2.4, 2.4, 2.4], "birefringence": 0.0, "reflectance_below_the_gap": 0.169, "electronic_polarisability_Å3_per_formula_unit": 6.0, "static_permittivity_tensor": [[17.2, 0, 0], [0, 17.2, 0], [0, 0, 17.2]], "electronic_permittivity_tensor": [[5.76, 0, 0], [0, 5.76, 0], [0, 0, 5.76]], "born_charges_e": [{"site": "Mg", "mean": 2.42}, {"site": "Se", "mean": -2.42}], "infrared_active_frequencies_cm-1": [182], "permittivity_that_each_adds": [11.4], "other_optical_frequencies_cm-1": [], "highest_polar_longitudinal_frequency_cm-1": 314}, "measured": ["Measured: electronic permittivity 5.9 (rock salt).", "Measured: electronic permittivity 5.95 (rock-salt).", "Measured: refractive index 2.44 (rock salt, at 589 nm)."], "ground_state": {"method": "r²SCAN", "program": "dft", "energy_above_hull_meV_per_atom": 11, "magnetic_order": "none"}, "notes_on_the_results": {"notes": ["The ions' part of the static permittivity comes from the vibration at 182 cm⁻¹, whose kinetic energy is 76% Mg and 24% Se.", "The structure's symmetry forbids piezoelectricity.", "The remaining notes are on the crystal's structure and ground state.", "The crystal lies 11 meV per atom above another structure of this formula, one from the Materials Project in space group P6_3mc."]}, "run_times": {"this_property": ["r²SCAN DFPT Γ-point phonons, permittivity and Born charges with their ground state (2 atoms, 6×6×6 k-mesh, 6×6×6 k-mesh for the field's response in a reduced basis): 24 s on 4 vCPUs (Intel Xeon 6975P-C)."]}}